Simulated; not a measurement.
{"formula": "Ag2GeO3", "space_group": "Cmc2_1", "property": "orbital make-up of the electronic states", "method": {"name": "r²SCAN, with Löwdin's projections of the states", "program": "our DFT code", "known_error": "In our tests on 61 crystals, our DFT code and VASP agreed within 0.05 eV on a centre and 1 point on a share nine times in ten, but another choice of orbitals often changes a share by 10 to 60% of itself, and typically moves a centre by 0.1 eV, or by 0.3 for an early metal's d and 0.7 for a metal's p."}, "notes": ["Our DFT code projects the states on free atoms' orbitals, made orthogonal by Löwdin's method, and our own script averages over energy, so counts and shares are approximate.", "A shell's centre is the mean energy of the middle 80% of its filled states, over all its element's atoms, and its marks are the means around their 10% and 90% points. Its count includes its share of the bonds, so a formally empty shell has one too.", "What a shell has below the lowest energy that is counted, as in the 2s bands of N, O and F, is left out, so its count can be short.", "Energies are from the valence-band top, and states are counted down to −12 eV, or −17 for Ge 4s. A shell may have gaps between its marks, so its centre is a mean and needn't be a level. Weight in a distant band can pull a mark far out, and the centre too.", "The shares of the highest filled and the lowest empty state are means over any states that are degenerate with them. Those within 0.3 eV can differ, since a flatter band nearby can outweigh that state.", "The remaining notes are on the crystal's structure and ground state.", "r²SCAN puts Cu's and Ag's filled d levels too high, so such a compound's gap is typically 0.8 to 1.5 eV too narrow, and can close."], "caution": "Some of these results are doubtful; see the notes after them.", "structure": {"cell": {"a": 9.841, "b": 6.78, "c": 5.134}, "sites": [["Ag", "8b", 0.1498, 0.093, 0], ["Ge", "4a", 0, 0.3605, 0.502], ["O", "4a", 0, 0.4026, 0.1563], ["O", "8b", 0.1485, 0.2372, 0.5809]], "relaxed_in": "r²SCAN", "starting_structure": "a calculated one from the Open Quantum Materials Database"}, "values": {"filled_shells": {"Ag 4d": {"electrons_per_atom": 9.9, "centre_eV": -2.22, "lower_mark_eV": -4.0, "upper_mark_eV": -0.7}, "Ge 4s": {"electrons_per_atom": 0.5, "centre_eV": -8.33, "lower_mark_eV": -9.4, "upper_mark_eV": -5.4}, "Ge 4p": {"electrons_per_atom": 1.0, "centre_eV": -5.24, "lower_mark_eV": -7.3, "upper_mark_eV": -2.1}, "O 2p": {"electrons_per_atom": 5.0, "centre_eV": -3.7, "lower_mark_eV": -6.6, "upper_mark_eV": -0.8}}, "shares_within_0.3_eV_of_the_valence_band_top_percent": {"Ag 4d": 55, "O 2p": 42, "Ge 4p": 1, "the rest": 2}, "shares_within_0.3_eV_of_the_conduction_band_bottom_percent": {"Ag 4d": 17, "O 2p": 15, "Ge 4s": 7, "the rest": 61}, "shares_of_the_highest_filled_state_percent": {"Ag 4d": 52, "O 2p": 45, "Ge 4p": 1, "the rest": 2}, "shares_of_the_lowest_empty_state_percent": {"Ag 4d": 19, "O 2p": 10, "Ge 4s": 7, "the rest": 63}}, "ground_state": {"method": "r²SCAN", "program": "our DFT code", "energy_above_hull_meV_per_atom": 41, "magnetic_order": "none"}, "notes_on_the_results": {"notes": ["The rest of the states lies in shells that aren't named, such as most elements' outer s, or in no orbital, as between the atoms. At the conduction-band bottom it is so large that the named shells are a poor description. Most metals' empty p shells aren't projected on, so their neighbours' counts and shares take in part of that weight.", "The remaining notes are on the crystal's structure and ground state.", "Another structure of this formula, one from the Materials Project in space group P2_12_12_1, lies 26 meV per atom below the crystal."]}, "run_times": {"this_property": ["Our DFT code, r²SCAN single point with density of states (12 atoms, 6×6×6 k-mesh, 1,100-point k-mesh for the density of states): 32 s on 16 vCPUs (AMD EPYC)."]}}